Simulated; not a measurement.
{"material": "amorphous Al₇₇Y₂₃ oxide", "family": "silicate glasses and oxynitrides", "design": {"base": "Al", "second": "Y", "second_percent": 23, "third": null, "third_percent": 0, "fourth": null, "fourth_percent": 0, "nitrogen": 0}, "nominal_atomic_percent": {"Al": 30.8, "O": 60.0, "Y": 9.2}, "method": "One cell of this glass, which learned potentials quenched from the melt and DFT then relaxed. One cell's values scatter about the glass's. Springs kept the hot anions from pairing. So fast a quench leaves more disorder than a real glass has, and the composition may really crystallise or unmix. VASP then calculated the cells in r²SCAN+rVV10 at one k-point, without spin. A cell counts as relaxed if no force is over 0.15 eV/Å. A learned potential proposes how the ions follow a strain or a field, and directions in which it slides are pinned. That can leave one cell's modulus a fifth too high. The moduli are Voigt's averages, an upper bound. Neighbours are counted within 1.32 times the cation's usual distance to its three nearest anions, and their means are over the cations. The mean bond length averages each kind of bond's median. The formation energy is from the elements' crystals and molecules, whose runs had their own cutoff and k-meshes, with no correction. The electrons' responses are plain r²SCAN's. The spectrum is of independent electrons on a finer mesh, with the empty bands raised by HSE06's shift. Tauc's line is fitted where α is 30,000 to 200,000 per cm, and no gap is given where it ends well below the cells' lowest transitions. The index is at 633 nm, from ε∞ in a finite field, with that spectrum's dispersion.", "check_against_measurements": {"summary": "Against measurements on dense films and bulk glasses of oxides and oxynitrides, this method's mean error, and its root-mean-square error in a change, were: density 1% low and 5% (45 cases); Young's modulus 18% low and 21% (29 cases); index 1% high and 3% (34 cases); dielectric constant κ 3% low and 37% (76 cases); Tauc gap 13% low and 23% (31 cases, and 1 with no value). Over amorphous materials of all sorts, they were 1% high and 2% for 50 bond lengths, and 1% high and 13% for 53 coordination numbers. No formation energy or thermal conductivity was compared.", "properties": {"density": {"bar": "met", "least_change_taken_as_resolved": "12%"}, "Young's modulus": {"bar": "missed, with an error in a change of 21% (23% among films), against a bar of 11% and 64% for predicting no change", "least_change_taken_as_resolved": "26%"}, "refractive index": {"bar": "missed, with an error in a change of 4.1% among films, against a bar of 3.5% and 19% for predicting no change", "least_change_taken_as_resolved": "7%"}, "dielectric constant κ": {"bar": "missed, with an error in a change of 37% (45% among films), against a bar of 15% and 90% for predicting no change", "least_change_taken_as_resolved": "45%"}, "Tauc gap": {"bar": "missed, with an error in a change of 23%, against a bar of 9% and 39% for predicting no change", "least_change_taken_as_resolved": "26%"}, "mean bond length": {"bar": "missed, with an error in a change of 2.7% among films, against a bar of 2% and 22% for predicting no change", "least_change_taken_as_resolved": "4%"}, "mean coordination number": {"bar": "missed, with an error in a change of 13% (15% among films), against a bar of 10% and 69% for predicting no change", "least_change_taken_as_resolved": "17%"}}}, "atoms_in_the_cell": {"Al": 31, "O": 60, "Y": 9}, "density_g_per_cm3": 3.47, "youngs_modulus_gpa": 129.996, "mean_coordination": 4.8, "mean_bond_length_angstrom": 1.953, "formation_energy_ev_per_atom": -3.361, "static_dielectric_constant": 8.596, "refractive_index": 1.713, "tauc_gap_ev": 5.681, "bulk_modulus_gpa": 103.85, "shear_modulus_gpa": 50.333, "electronic_dielectric_constant": 2.881, "hse06_gap_between_levels_at_gamma_ev": 4.882, "failures": [], "structure_from_the_learned_potential": {"cubic_cell_side_angstrom": 10.769, "positions_angstrom": {"Al": [[8.178, 9.914, 4.209], [5.495, 10.429, 7.409], [2.382, 9.951, 0.634], [2.461, 2.608, 0.387], [10.606, 8.682, 2.025], [10.097, 1.544, 4.939], [2.532, 9.638, 8.462], [3.089, 8.574, 2.708], [5.145, 3.413, 0.691], [7.308, 2.265, 4.648], [4.034, 0.003, 4.852], [2.248, 8.403, 5.562], [7.298, 5.334, 10.616], [8.35, 8.903, 7.41], [8.851, 10.388, 0.915], [4.349, 0.85, 9.816], [6.403, 7.344, 8.553], [10.741, 6.419, 4.32], [6.77, 9.645, 10.033], [3.994, 4.137, 9.101], [4.472, 2.725, 3.303], [7.698, 2.914, 1.869], [1.533, 5.084, 9.232], [4.902, 2.359, 6.574], [3.58, 6.758, 7.175], [10.438, 2.009, 1.698], [1.777, 0.97, 6.562], [7.991, 5.073, 4.598], [6.528, 4.665, 7.517], [10.637, 9.439, 5.929], [2.993, 5.652, 3.894]], "O": [[2.847, 0.826, 0.079], [4.703, 2.568, 9.863], [2.333, 3.512, 9.559], [1.668, 0.388, 8.191], [6.684, 9.022, 3.44], [4.864, 3.889, 7.508], [1.502, 10.129, 5.824], [9.231, 9.589, 2.7], [5.191, 9.889, 5.817], [8.719, 2.408, 5.664], [5.891, 1.341, 7.642], [10.628, 1.746, 3.362], [7.352, 0.685, 3.933], [3.886, 4.216, 3.99], [3.919, 9.252, 1.308], [6.436, 6.286, 1.05], [8.394, 10.527, 9.803], [7.971, 1.194, 1.303], [0.104, 5.282, 8.27], [7.748, 3.579, 8.047], [7.703, 3.634, 3.574], [3.268, 9.197, 4.306], [6.936, 5.362, 5.994], [9.687, 2.009, 8.845], [6.974, 3.635, 0.243], [0.521, 7.906, 5.202], [2.63, 8.284, 7.334], [5.686, 8.184, 9.9], [8.057, 8.724, 5.691], [3.643, 3.026, 1.59], [5.276, 7.185, 7.203], [9.896, 8.684, 0.405], [10.49, 0.494, 0.749], [1.522, 9.175, 2.056], [10.182, 7.076, 2.706], [3.069, 5.66, 8.439], [5.619, 2.516, 5.018], [7.417, 6.458, 3.733], [4.22, 0.897, 3.389], [8.924, 5.938, 0.188], [4.136, 10.35, 8.577], [4.466, 4.898, 10.652], [1.793, 9.172, 9.962], [8.196, 7.469, 8.399], [6.483, 5.635, 9.035], [9.661, 5.312, 5.099], [6.814, 9.518, 8.092], [5.903, 2.546, 2.149], [9.638, 10.595, 5.141], [3.113, 6.709, 5.433], [0.97, 3.024, 1.078], [7.293, 9.363, 0.932], [5.842, 0.329, 10.494], [1.276, 5.527, 3.555], [3.468, 1.289, 6.101], [1.077, 6.009, 10.655], [9.342, 3.42, 1.51], [0.502, 2.054, 6.188], [10.071, 9.29, 7.616], [3.562, 6.897, 2.678]], "Y": [[7.938, 7.55, 1.999], [7.55, 1.915, 9.44], [9.799, 3.545, 7.28], [10.108, 7.101, 9.576], [4.519, 6.95, 0.56], [6.047, 0.1, 2.142], [6.202, 7.615, 5.086], [10.548, 0.155, 9.335], [0.053, 5.017, 1.555]]}}, "structure_relaxed_by_dft": {"cubic_cell_side_angstrom": 10.751, "positions_angstrom": {"Al": [[8.169, 9.903, 4.208], [5.489, 10.411, 7.392], [2.357, 9.93, 0.636], [2.45, 2.599, 0.382], [10.584, 8.664, 2.047], [10.078, 1.557, 4.936], [2.524, 9.63, 8.44], [3.089, 8.546, 2.699], [5.137, 3.401, 0.69], [7.296, 2.26, 4.638], [4.024, 10.743, 4.837], [2.243, 8.387, 5.551], [7.285, 5.328, 10.594], [8.344, 8.893, 7.404], [8.854, 10.36, 0.909], [4.339, 0.843, 9.803], [6.388, 7.344, 8.531], [10.716, 6.397, 4.328], [6.763, 9.627, 10.015], [3.992, 4.127, 9.086], [4.453, 2.707, 3.294], [7.681, 2.908, 1.864], [1.536, 5.081, 9.223], [4.899, 2.355, 6.554], [3.573, 6.744, 7.157], [10.409, 2.013, 1.685], [1.778, 0.981, 6.535], [7.973, 5.062, 4.601], [6.515, 4.658, 7.516], [10.618, 9.42, 5.916], [2.981, 5.627, 3.894]], "O": [[2.834, 0.82, 0.076], [4.692, 2.557, 9.843], [2.327, 3.504, 9.539], [1.674, 0.404, 8.165], [6.674, 9.011, 3.433], [4.855, 3.878, 7.497], [1.502, 10.114, 5.811], [9.217, 9.584, 2.706], [5.189, 9.869, 5.8], [8.695, 2.406, 5.666], [5.899, 1.338, 7.615], [10.582, 1.746, 3.349], [7.352, 0.691, 3.913], [3.852, 4.178, 4.003], [3.905, 9.236, 1.298], [6.42, 6.263, 1.061], [8.394, 10.496, 9.774], [7.976, 1.196, 1.28], [0.101, 5.288, 8.269], [7.744, 3.592, 8.068], [7.695, 3.629, 3.565], [3.264, 9.167, 4.298], [6.914, 5.343, 5.989], [9.686, 2.021, 8.837], [6.955, 3.635, 0.248], [0.517, 7.889, 5.196], [2.632, 8.273, 7.318], [5.679, 8.171, 9.893], [8.05, 8.717, 5.683], [3.633, 3.01, 1.586], [5.264, 7.182, 7.183], [9.877, 8.666, 0.427], [10.493, 0.49, 0.744], [1.517, 9.138, 2.058], [10.154, 7.058, 2.719], [3.068, 5.653, 8.426], [5.614, 2.514, 5.001], [7.415, 6.448, 3.731], [4.215, 0.882, 3.374], [8.909, 5.942, 0.18], [4.133, 10.331, 8.561], [4.453, 4.883, 10.64], [1.77, 9.16, 9.934], [8.183, 7.456, 8.388], [6.458, 5.637, 9.022], [9.64, 5.296, 5.123], [6.8, 9.492, 8.083], [5.894, 2.534, 2.146], [9.624, 10.592, 5.145], [3.094, 6.685, 5.425], [0.961, 3.027, 1.069], [7.291, 9.347, 0.926], [5.839, 0.33, 10.473], [1.266, 5.509, 3.551], [3.471, 1.286, 6.084], [1.089, 6.01, 10.645], [9.318, 3.427, 1.492], [0.516, 2.082, 6.159], [10.065, 9.27, 7.608], [3.554, 6.865, 2.673]], "Y": [[7.928, 7.529, 1.986], [7.55, 1.911, 9.439], [9.787, 3.564, 7.271], [10.105, 7.11, 9.551], [4.509, 6.928, 0.556], [6.043, 0.096, 2.134], [6.182, 7.609, 5.06], [10.544, 0.168, 9.31], [0.048, 5.022, 1.545]]}}, "run_times": ["melt and quench on the learned potential PET-MAD-S 1.6, 6 runs (100 atoms): 2,880 to 4,367 s each on 4 vCPUs (AMD EPYC, Intel Xeon).", "r²SCAN+rVV10 relaxation in VASP, 6 runs (100 atoms): 228 to 473 s each on 16 vCPUs (AMD EPYC, Intel Xeon).", "r²SCAN response to a field in VASP, 4 runs (100 atoms): 593 to 1,290 s each on 16 vCPUs (AMD EPYC, Intel Xeon).", "r²SCAN+rVV10 force constants in VASP, 4 runs (100 atoms): 442 to 588 s each on 16 vCPUs (AMD EPYC, Intel Xeon).", "r²SCAN+rVV10 elastic constants in VASP, 6 runs (100 atoms): 570 to 870 s each on 16 vCPUs (AMD EPYC, Intel Xeon).", "HSE06 levels in VASP, 4 runs (100 atoms): 105 to 214 s each on 16 vCPUs (AMD EPYC, Intel Xeon).", "r²SCAN optical spectrum in VASP, 4 runs (100 atoms): 358 to 546 s each on 16 vCPUs (AMD EPYC, Intel Xeon)."]}